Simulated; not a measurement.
{"formula": "Mn3PtN", "space_group": "Pm-3m", "property": "relaxed structure and formation energy", "method": {"name": "r²SCAN", "program": "our DFT code", "known_error": "On magnetic metals in our tests, it missed measured formation enthalpies by 0.08 eV per atom and volumes by 2% on average."}, "notes": ["A learned potential took the relaxation's first steps, and DFT finished it. No distortion of lower symmetry was looked for, except any that an order of spins or orbitals brings, so the crystal may be unstable against one.", "The values with spin–orbit coupling rest on a further run, with no atom moved and the spins started along c. All the others leave it out. In our tests on six compounds, our DFT code and VASP differed by 0.01 eV per atom on average in the coupling's effect on the formation energy.", "The hull is built from a list of measured and predicted phases of these elements, in the same method. Most of those were relaxed by a learned potential and then loosely by DFT, which in a few left the potential's cell as it was.", "In our tests the cohesive energies of 22 transition metals missed by 0.4 eV per atom on average, and a compound carries its elements' errors in proportion.", "The states at the Fermi level are averaged over about 0.1 eV.", "The formation energy is relative to antiferromagnetic δ-Mn (lower in r²SCAN than its usual form), fcc Pt and N₂ molecules.", "Our list of phases has no other structure of this formula, so none was compared.", "r²SCAN can give a metal moments that are too large, or that the real one lacks, and can choose the wrong order.", "r²SCAN's large moments on Mn made several metals' volumes over 5% too large in our tests."], "structure": {"cell": {"a": 3.99}, "sites": [["Mn", "3c", 0, 0.5, 0.5], ["Pt", "1a", 0, 0, 0], ["N", "1b", 0.5, 0.5, 0.5]], "relaxed_in": "r²SCAN", "before_relaxation": {"source": "a measured one from the Crystallography Open Database", "space_group": "Pm-3m", "cell": {"a": 3.972}, "sites": [["Mn", "3c", 0, 0.5, 0.5], ["Pt", "1a", 0, 0, 0], ["N", "1b", 0.5, 0.5, 0.5]]}}, "values": {"formation_energy_eV_per_atom": -0.661, "energy_above_hull_meV_per_atom": 0, "cohesive_energy_eV_per_atom": 4.69, "band_gap_eV": 0.0, "states_at_fermi_level_per_eV_per_atom": 0.35, "unenhanced_sommerfeld_coefficient_mJ_per_K2_per_mol_of_atoms": 0.82, "density_g_per_cm3": 9.77, "volume_Å3_per_atom": 12.7, "magnetic_order": "antiferromagnetic", "kind_of_order_is_decided_in_this_method": true, "net_moment_μB_per_formula_unit": 0.0, "formation_energy_with_spin_orbit_eV_per_atom": -0.65, "band_gap_with_spin_orbit_eV": 0.0, "states_at_fermi_level_with_spin_orbit_per_eV_per_atom": 0.35, "dimensions_of_bonding": 3, "is_polar": false, "nearest_neighbours_Å": {"Mn–N": 2.0, "Mn–Pt": 2.82}, "neighbours": {"Mn": "2 N at 2.00 Å (180° apart), 8 Mn at 2.82 Å and 4 Pt at 2.82 Å", "Pt": "12 Mn at 2.82 Å [cuboctahedron]", "N": "6 Mn at 2.00 Å [NMn₆ octahedron]"}, "shortest_distances_of_other_pairs_Å": {"Pt–Pt": 3.99}, "lowest_mixture_of_other_formulas": [{"formula": "Mn3N2", "space_group": "I4/mmm", "share_of_atoms": 0.5, "formation_energy_eV_per_atom": -0.585, "structure_is_from": "the Materials Project"}, {"formula": "MnPt", "space_group": "P4/mmm", "share_of_atoms": 0.3, "formation_energy_eV_per_atom": -0.76, "structure_is_from": "the Materials Project"}, {"formula": "Mn3Pt", "space_group": "P-4m2", "share_of_atoms": 0.2, "formation_energy_eV_per_atom": -0.468, "structure_is_from": "the Materials Project"}], "energy_above_that_mixture_meV_per_atom": -47}, "measured": ["Measured at an unlisted temperature: a = 3.972 Å (Comptes Rendus Hebdomadaires des Seances de l'Academie des Sciences, Serie C, Sciences Chimiques 274, 2168, 1972; COD 1009046). The relaxed volume is 1.4% larger.", "Measured: volume 12.53 Å³/atom (diffraction)."], "notes_on_the_results": {"notes": ["The relaxed crystal is itself among the listed phases, one from the Materials Project, and the Materials Project or the COD lists a sample in its space group.", "In its magnetic order, a distortion strains the crystal by up to 2.1% and shifts atoms by up to 0.03 Å, which is averaged out in the structure that is given. Before that averaging, 2/3 of Mn has 2 N at 2.02 Å and 1/3 has 2 N at 1.94 and 1.97 Å."]}, "run_times": {"relaxation_and_ground_state": ["Our DFT code, r²SCAN single point, 11 runs (spin-polarised): from 6 s (5 atoms, 128 k-points) to 2.0 min (10 atoms, 432 k-points, light settings) on 4 vCPUs, summing to 6.9 min.", "Our DFT code, r²SCAN single point (10 atoms, 810 k-points, spin-polarised): 27 s on 16 vCPUs (Intel Xeon).", "Our DFT code, r²SCAN relaxation (5 atoms, 686 k-points, spin-polarised, 6 steps): 30 s on 4 vCPUs (AMD EPYC).", "Our DFT code, r²SCAN relaxation, 3 runs (10 atoms, spin-polarised): from 28 s (294 k-points, 6 steps) to 73 s (294 k-points, 7 steps) on 16 vCPUs, summing to 2.4 min.", "Our DFT code, r²SCAN single point with band energies (10 atoms, 720 k-points, bands at 160 k-points, spin-polarised): 22 s on 16 vCPUs (AMD EPYC).", "Our DFT code, r²SCAN single point with density of states (10 atoms, 144 k-points, 1,152-point k-mesh for the density of states, spin-polarised): 10 s on 16 vCPUs (AMD EPYC).", "Our DFT code, r²SCAN+SOC single point with density of states (10 atoms, 144 k-points, 1,152-point k-mesh for the density of states): 45 s on 16 vCPUs (AMD EPYC).", "Together these used 95 vCPU-minutes."]}}